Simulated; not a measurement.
{"formula": "SrAuIn5", "space_group": "P4/mmm", "property": "electric field gradients and quadrupole couplings", "method": {"name": "r²SCAN", "program": "dft", "known_error": "These runs use's own PAW data, which differ from the ground state's."}, "notes": ["The gradients are for atoms at rest. Vzz is the tensor's principal value of largest size. A coupling is the size of eQVzz/h, for the isotope's tabulated quadrupole moment Q (Stone, IAEA, INDC(NDS)-0833, 2021). A site's number counts its element's sites in the structure's order.", "Spin–orbit coupling is left out, which can move the gradients at and beside Au and In. In our tests it moved some heavy elements' by next to nothing, and Bi's in Bi₂Se₃ by over half.", "At Sr, In1 and In2, a coarser mesh of k-points may change the gradient by up to a quarter, or by 0.04 × 10²¹ V/m² where it is small."], "caution": "Some of these results are doubtful; see the notes after them.", "structure": {"cell": {"a": 4.864, "c": 7.705}, "sites": [["Sr", "1a", 0, 0, 0], ["Au", "1b", 0, 0, 0.5], ["In", "1c", 0.5, 0.5, 0], ["In", "4i", 0, 0.5, 0.2981]], "relaxed_in": "r²SCAN", "starting_structure": "a calculated one from the Alexandria database"}, "values": {"sites": {"Sr": {"Vzz_1e21_V_per_m2": 1.34, "asymmetry": 0.0, "isotope": "87Sr", "quadrupole_coupling_size_MHz": 9.89, "highest_NQR_line_MHz": 1.65}, "Au": {"Vzz_1e21_V_per_m2": 1.7, "asymmetry": 0.0, "Vzz_axis": "along c", "isotope": "197Au", "quadrupole_coupling_size_MHz": 22.5, "highest_NQR_line_MHz": 11.3}, "In1": {"Vzz_1e21_V_per_m2": 5.7, "asymmetry": 0.0, "isotope": "115In", "quadrupole_coupling_size_MHz": 106, "highest_NQR_line_MHz": 17.7}, "In2": {"Vzz_1e21_V_per_m2": 13.4, "asymmetry": 0.03, "isotope": "115In", "quadrupole_coupling_size_MHz": 251, "highest_NQR_line_MHz": 41.8}}}, "ground_state": {"method": "r²SCAN", "program": "dft", "energy_above_hull_meV_per_atom": 74, "magnetic_order": "none"}, "notes_on_the_results": {"notes": ["At Au, a coarser mesh of k-points changes the gradient by 16%.", "By Löwdin's projections in the DFT code, Au's d orbitals hold 9.58 electrons, and dxy + dx²−y² − (dxz + dyz)/2 − dz² is −0.02, with z along the axis of Vzz. These counts move charge from anions to cations, so they compare only between sites with like neighbours, and to about 0.03 electron. A positive imbalance makes Vzz more positive, but uneven p orbitals, which aren't counted, often outweigh it.", "The gradient at Au is less sure than the known error says. Those of linear gold(I) were 11 to 38% too small, and those of square-planar gold(III) up to 1.9 mm/s off, most of all where the measured one is near zero."]}, "run_times": {"this_property": ["r²SCAN single point with electric field gradients (7 atoms, 2,268 k-points): 64 s on 4 vCPUs (Intel Xeon).", "r²SCAN single point with electric field gradients on a coarser k-mesh as a check (7 atoms, 1,000 k-points): 14 s on 4 vCPUs (Intel Xeon).", "r²SCAN single point (7 atoms, 490 k-points): 14 s on 4 vCPUs (AMD EPYC).", "Together these used 6.1 vCPU-minutes."]}}